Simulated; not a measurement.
{"series": "Ions by the loss of NH2 from AlHₙ(NH2), in the gas", "what_changes": "the number of H ligands, n", "about": "These values are gathered from the members' own records, and the series may have further members that aren't given here. A pair of members is compared in the methods that have both. The methods disagree on it if two put it in opposite orders, each by more than any stated margin, and it's otherwise too close to tell if one is within that margin. Signs are counted likewise. A percentage is null where the mean size is within the margin. Agreement between methods doesn't show that they're right.", "quantities": [{"quantity": "the threshold at 0 K of dissociative attachment, with the electron on what is lost, in eV", "methods_and_checks": ["A threshold is the least energy that an electron has to bring for the parts at rest, with no barrier or resonance calculated, and a negative one means that the step gives out energy. Single points in PySCF, in a triple-zeta basis with diffuse functions (quadruple zeta for CCSD(T)), on ωB97X-D3(BJ) structures, with a shared spin–orbit shift and, unless the value is vertical, zero-point energy. A member may never have been made. Each ion has the lowest form that any start reached. Other isomers weren't searched for, and may lie lower. Thresholds of attachment aren't checked against measurements."], "members": [{"member": "e⁻ + Al(NH2) → Al + NH2⁻", "ωB97M-V": 3.77, "PBE0-D3(BJ)": 3.67, "r²SCAN-D4": 3.64, "B2GP-PLYP-D3(BJ)": 3.68, "CCSD(T)": 3.64}, {"member": "e⁻ + AlH(NH2) → AlH + NH2⁻", "ωB97M-V": 2.25, "PBE0-D3(BJ)": 2.58, "r²SCAN-D4": 2.73, "B2GP-PLYP-D3(BJ)": 2.46, "CCSD(T)": 2.33}, {"member": "e⁻ + AlH2(NH2) → AlH2 + NH2⁻", "ωB97M-V": 4.06, "PBE0-D3(BJ)": 3.91, "r²SCAN-D4": 3.88, "B2GP-PLYP-D3(BJ)": 3.98, "CCSD(T)": 3.95}], "agreement": {"margin": 0.05, "all methods": {"on_each_member's_sign": {"agree": 3, "disagree": 0}, "on_each_pair's_order": {"agree": 3, "disagree": 0}}, "PBE0-D3(BJ) against ωB97M-V": {"on_each_member's_sign": {"agree": 3, "disagree": 0}, "on_each_pair's_order": {"agree": 3, "disagree": 0}, "mean_difference": 0.0267, "mean_absolute_difference_as_percent_of_the_mean_size": 5.8, "mean_absolute_difference_in_changes_between_members_as_percent_of_their_mean_size": 26.5}, "r²SCAN-D4 against ωB97M-V": {"on_each_member's_sign": {"agree": 3, "disagree": 0}, "on_each_pair's_order": {"agree": 3, "disagree": 0}, "mean_difference": 0.0567, "mean_absolute_difference_as_percent_of_the_mean_size": 7.8, "mean_absolute_difference_in_changes_between_members_as_percent_of_their_mean_size": 36.5}, "B2GP-PLYP-D3(BJ) against ωB97M-V": {"on_each_member's_sign": {"agree": 3, "disagree": 0}, "on_each_pair's_order": {"agree": 3, "disagree": 0}, "mean_difference": 0.0133, "mean_absolute_difference_as_percent_of_the_mean_size": 3.8, "mean_absolute_difference_in_changes_between_members_as_percent_of_their_mean_size": 16.6}, "CCSD(T) against ωB97M-V": {"on_each_member's_sign": {"agree": 3, "disagree": 0}, "on_each_pair's_order": {"agree": 3, "disagree": 0}, "mean_difference": -0.0533, "mean_absolute_difference_as_percent_of_the_mean_size": 3.2, "mean_absolute_difference_in_changes_between_members_as_percent_of_their_mean_size": 11.6}}}, {"quantity": "the threshold at 0 K of dissociative ionisation, in eV", "methods_and_checks": ["A threshold is the least energy that an electron has to bring for the parts at rest, with no barrier or resonance calculated, and a negative one means that the step gives out energy. Single points in PySCF, in a triple-zeta basis with diffuse functions (quadruple zeta for CCSD(T)), on ωB97X-D3(BJ) structures, with a shared spin–orbit shift and, unless the value is vertical, zero-point energy. A member may never have been made. Each ion has the lowest form that any start reached. Other isomers weren't searched for, and may lie lower. The check that follows covers only the members that are marked as within it. On 16 measured thresholds of dissociative ionisation (of halomethanes, three hydrides and three carbonyls), ωB97M-V is off by a mean of 0.25 eV (2.1%), which passes the limit of 3% that was set beforehand, as do its trends."], "members": [{"member": "e⁻ + Al(NH2) → Al⁺ + NH2 + 2 e⁻", "ωB97M-V": 10.09, "PBE0-D3(BJ)": 10.29, "r²SCAN-D4": 10.33, "B2GP-PLYP-D3(BJ)": 10.21, "CCSD(T)": 10.33}, {"member": "e⁻ + AlH(NH2) → AlH⁺ + NH2 + 2 e⁻", "ωB97M-V": 11.12, "PBE0-D3(BJ)": 11.25, "r²SCAN-D4": 11.27, "B2GP-PLYP-D3(BJ)": 11.21, "CCSD(T)": 11.34}, {"member": "e⁻ + AlH2(NH2) → AlH2⁺ + NH2 + 2 e⁻", "ωB97M-V": 11.69, "PBE0-D3(BJ)": 11.67, "r²SCAN-D4": 11.7, "B2GP-PLYP-D3(BJ)": 11.69, "CCSD(T)": 11.77}], "agreement": {"margin": 0.05, "all methods": {"on_each_member's_sign": {"agree": 3, "disagree": 0}, "on_each_pair's_order": {"agree": 3, "disagree": 0}}, "PBE0-D3(BJ) against ωB97M-V": {"on_each_member's_sign": {"agree": 3, "disagree": 0}, "on_each_pair's_order": {"agree": 3, "disagree": 0}, "mean_difference": 0.103, "mean_absolute_difference_as_percent_of_the_mean_size": 1.1, "mean_absolute_difference_in_changes_between_members_as_percent_of_their_mean_size": 13.7}, "r²SCAN-D4 against ωB97M-V": {"on_each_member's_sign": {"agree": 3, "disagree": 0}, "on_each_pair's_order": {"agree": 3, "disagree": 0}, "mean_difference": 0.133, "mean_absolute_difference_as_percent_of_the_mean_size": 1.2, "mean_absolute_difference_in_changes_between_members_as_percent_of_their_mean_size": 14.4}, "B2GP-PLYP-D3(BJ) against ωB97M-V": {"on_each_member's_sign": {"agree": 3, "disagree": 0}, "on_each_pair's_order": {"agree": 3, "disagree": 0}, "mean_difference": 0.07, "mean_absolute_difference_as_percent_of_the_mean_size": 0.6, "mean_absolute_difference_in_changes_between_members_as_percent_of_their_mean_size": 7.5}, "CCSD(T) against ωB97M-V": {"on_each_member's_sign": {"agree": 3, "disagree": 0}, "on_each_pair's_order": {"agree": 3, "disagree": 0}, "mean_difference": 0.18, "mean_absolute_difference_as_percent_of_the_mean_size": 1.6, "mean_absolute_difference_in_changes_between_members_as_percent_of_their_mean_size": 10.0}}}, {"quantity": "the threshold at 0 K of dissociative attachment, with the electron on what remains, in eV", "methods_and_checks": ["A threshold is the least energy that an electron has to bring for the parts at rest, with no barrier or resonance calculated, and a negative one means that the step gives out energy. Single points in PySCF, in a triple-zeta basis with diffuse functions (quadruple zeta for CCSD(T)), on ωB97X-D3(BJ) structures, with a shared spin–orbit shift and, unless the value is vertical, zero-point energy. A member may never have been made. Each ion has the lowest form that any start reached. Other isomers weren't searched for, and may lie lower. Thresholds of attachment aren't checked against measurements."], "members": [{"member": "e⁻ + Al(NH2) → Al⁻ + NH2", "ωB97M-V": 4.12, "PBE0-D3(BJ)": 3.7, "r²SCAN-D4": 3.58, "B2GP-PLYP-D3(BJ)": 4.02, "CCSD(T)": 3.93}, {"member": "e⁻ + AlH(NH2) → AlH⁻ + NH2", "ωB97M-V": 2.87, "PBE0-D3(BJ)": 2.8, "r²SCAN-D4": 2.83, "B2GP-PLYP-D3(BJ)": 2.99, "CCSD(T)": 2.84}, {"member": "e⁻ + AlH2(NH2) → AlH2⁻ + NH2", "ωB97M-V": 3.62, "PBE0-D3(BJ)": 3.46, "r²SCAN-D4": 3.48, "B2GP-PLYP-D3(BJ)": 3.7, "CCSD(T)": 3.56}], "agreement": {"margin": 0.05, "all methods": {"on_each_member's_sign": {"agree": 3, "disagree": 0}, "on_each_pair's_order": {"agree": 3, "disagree": 0}}, "PBE0-D3(BJ) against ωB97M-V": {"on_each_member's_sign": {"agree": 3, "disagree": 0}, "on_each_pair's_order": {"agree": 3, "disagree": 0}, "mean_difference": -0.217, "mean_absolute_difference_as_percent_of_the_mean_size": 6.1, "mean_absolute_difference_in_changes_between_members_as_percent_of_their_mean_size": 28.0}, "r²SCAN-D4 against ωB97M-V": {"on_each_member's_sign": {"agree": 3, "disagree": 0}, "on_each_pair's_order": {"agree": 3, "disagree": 0}, "mean_difference": -0.24, "mean_absolute_difference_as_percent_of_the_mean_size": 6.8, "mean_absolute_difference_in_changes_between_members_as_percent_of_their_mean_size": 40.0}, "B2GP-PLYP-D3(BJ) against ωB97M-V": {"on_each_member's_sign": {"agree": 3, "disagree": 0}, "on_each_pair's_order": {"agree": 3, "disagree": 0}, "mean_difference": 0.0333, "mean_absolute_difference_as_percent_of_the_mean_size": 2.8, "mean_absolute_difference_in_changes_between_members_as_percent_of_their_mean_size": 17.6}, "CCSD(T) against ωB97M-V": {"on_each_member's_sign": {"agree": 3, "disagree": 0}, "on_each_pair's_order": {"agree": 3, "disagree": 0}, "mean_difference": -0.0933, "mean_absolute_difference_as_percent_of_the_mean_size": 2.6, "mean_absolute_difference_in_changes_between_members_as_percent_of_their_mean_size": 12.8}}}]}